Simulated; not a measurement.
{"material": "TiAl(101) on YF₃(010) (β-YF₃ structure)", "family": "metal films on oxides and halides", "design": {"metal": "TiAl(101)", "substrate": "YF3(010)"}, "interface": "TiAl(101) on YF₃(010) (β-YF₃ structure)", "metal_structure": "L1₀", "model": "A clean film on a clean face, at 0 K. It is strained to a common cell with at least six of its atoms to a layer, and never to a smaller one or a multiple of that, even where the two lattices match, so it usually meets the face at many different sites. The work of adhesion is the work to part them, or twice the metal's surface energy if that is less. The contact angle follows from it by the Young–Dupré equation.", "method": "r²SCAN+rVV10 with PAW at 450 eV, in the DFT code. The learned potential PET-MAD searched for the face's reconstruction and the film's placing, and DFT relaxed the lowest that it found, with the ceramic's lower half held and the film's outer layers rigid. There is no dipole correction. Each material's crystal and surface energy, and an insulator's band edges, were calculated once beforehand, and aren't among this design's timed runs.", "check_against_measurements": {"summary": "The work of adhesion was compared with published wetting, mostly read at second hand (Harding 1970, Ogino 1973, Li 1992, Gladkikh 2015, and others). Nearly all is of liquid drops, whose works were divided by 0.78, the median ratio of the liquids' measured tensions to the calculated surface energies. On 46 pairs, changes were 0.73 J/m² off, against 0.84 for predicting none, but changes of substrate alone were no better than predicting none, and Fe, Co and Ni on silica came out about 1 J/m² too low. So the least change is supported only for a change of metal. A single contact angle, fitted to all pairs, does better, at 0.60. Pairs that reacted in the laboratory were left out, though some are allowed here, such as Ti on MgO. The angle was not scored, and the height and the barrier are unchecked. Three pairs that were found later, on Y₂O₃ and BaTiO₃, were missed by 0.4 to 0.6 J/m², and leave those figures nearly as they are. Only 16 of the listed crystals were compared, so the rest are unchecked, as are films of Sb, Bi and compounds.", "properties": {"work of adhesion": {"bar": "missed, with an error in a change of 0.73 J/m² where at most 0.45 was allowed, and 73% of signs right where 80% were needed", "least_change_taken_as_resolved": "0.8 J/m²"}}, "failed": {"a work of adhesion's change between two substrates": "an error in a change of 0.68 J/m², against a bar of 0.45 and 0.60 for predicting no change"}}, "warnings": ["The film is perfectly ordered, and none of its elements is let gather at a face. Its contact angle is only formal."], "work_of_adhesion_J_per_m2": 0.5, "work_to_part_J_per_m2": 0.5, "work_to_part_before_sides_relax_J_per_m2": 1.05, "work_to_part_by_PET_MAD_J_per_m2": 0.5, "contact_angle_degrees": 139, "metal_surface_energy_J_per_m2": 2.05, "ceramic_surface_energy_mean_of_both_faces_J_per_m2": 0.81, "first_layer_above_highest_ceramic_atom_angstrom": 1.56, "first_layer_to_nearest_ceramic_atom": {"Al–F": {"least_angstrom": 2.51, "mean_angstrom": 2.97}, "Al–Y": {"least_angstrom": 3.43, "mean_angstrom": 3.72}, "Ti–F": {"least_angstrom": 2.06, "mean_angstrom": 2.26}, "Ti–Y": {"least_angstrom": 3.6, "mean_angstrom": 3.76}}, "in_the_top_angstrom_of_a_cell_of_the_bare_face": "2 F", "area_angstrom2": 110.7, "film_principal_strains": [0.0318, -0.0314], "angle_as_laid_between_film_shortest_in_plane_bond_and_face_shortest_repeat_degrees": 16.3, "k_mesh": [3, 2, 1], "electron_barrier_with_HSE06_edges_eV": 3.04, "ceramic_HSE06_gap_on_its_mesh_eV": 10.32, "barrier_range_over_the_middle_atoms_eV": 0.64, "barrier_definition": "The bulk's HSE06 conduction edge, lined up on the electrostatic potential at the slab's middle atoms, less the slab's r²SCAN+rVV10 Fermi level. The range is the span of those atoms' line-ups. That span is between single sites of a thin, relaxed slab, and isn't the mean's error. In 173 test designs the innermost atoms alone moved the mean by at most about 0.25 eV.", "bulk_HSE06_and_r2SCAN_edges_seconds_on_16_CPUs": 31, "crystals": ["YF₃ is indexed in Pnma, with a = 6.364 Å, b = 6.838 Å, c = 4.347 Å, as DFT relaxed it. It started from the Crystallography Open Database's entry 4124705, which PET-MAD relaxed first.", "TiAl is indexed in P4/mmm, with a = 2.806 Å, c = 4.057 Å, as DFT relaxed it. It started from the Materials Project's entry mp-1953, which PET-MAD relaxed first."], "structure_relaxed_by_PET_MAD": {"cell_angstrom": [[4.347, 6.364, 0.0], [-13.041, 6.364, 0.0], [0.0, 0.0, 32.96]], "elements": ["F", "F", "F", "F", "F", "F", "F", "F", "Y", "Y", "Y", "Y", "Y", "Y", "Y", "Y", "F", "F", "F", "F", "F", "F", "F", "F", "F", "F", "F", "F", "F", "F", "F", "F", "F", "F", "F", "F", "F", "F", "F", "F", "Y", "Y", "Y", "Y", "Y", "Y", "Y", "Y", "F", "F", "F", "F", "F", "F", "F", "F", "F", "F", "F", "F", "F", "F", "F", "F", "F", "F", "F", "F", "F", "F", "F", "F", "Y", "Y", "Y", "Y", "Y", "Y", "Y", "Y", "F", "F", "F", "F", "F", "F", "F", "F", "F", "F", "F", "F", "F", "F", "F", "F", "F", "F", "F", "F", "F", "F", "F", "F", "Y", "Y", "Y", "Y", "Y", "Y", "Y", "Y", "F", "F", "F", "F", "F", "F", "F", "F", "F", "F", "F", "F", "F", "F", "F", "F", "Ti", "Ti", "Ti", "Ti", "Ti", "Ti", "Ti", "Ti", "Al", "Al", "Al", "Al", "Al", "Al", "Al", "Al", "Ti", "Ti", "Ti", "Ti", "Ti", "Ti", "Ti", "Ti", "Al", "Al", "Al", "Al", "Al", "Al", "Al", "Al", "Ti", "Ti", "Ti", "Ti", "Ti", "Ti", "Ti", "Ti", "Al", "Al", "Al", "Al", "Al", "Al", "Al", "Al", "Ti", "Ti", "Ti", "Ti", "Ti", "Ti", "Ti", "Ti", "Al", "Al", "Al", "Al", "Al", "Al", "Al", "Al"], "positions_angstrom": [[-4.954, 7.376, 5.5], [-0.607, 7.376, 5.5], [-9.301, 7.376, 5.5], [-0.607, 1.011, 5.5], [-5.917, 10.558, 5.5], [-5.917, 4.194, 5.5], [2.777, 4.194, 5.5], [-1.57, 4.194, 5.5], [-9.043, 5.563, 6.757], [-4.697, 5.563, 6.757], [-9.043, 11.927, 6.757], [-0.35, 5.563, 6.757], [-6.174, 8.745, 6.757], [-1.827, 8.745, 6.757], [-10.521, 8.745, 6.757], [-1.827, 2.38, 6.757], [-8.242, 9.683, 6.714], [-3.895, 9.683, 6.714], [0.452, 3.318, 6.714], [-3.895, 3.318, 6.714], [-6.976, 6.5, 6.714], [-2.629, 6.5, 6.714], [-11.323, 6.5, 6.714], [1.718, 6.5, 6.714], [-5.964, 10.6, 8.074], [-5.964, 4.236, 8.074], [2.73, 4.236, 8.074], [-1.617, 4.236, 8.074], [-4.906, 7.418, 8.074], [-0.559, 7.418, 8.074], [-9.253, 7.418, 8.074], [-0.559, 1.054, 8.074], [-7.05, 8.503, 8.891], [-2.703, 8.503, 8.891], [-11.397, 8.503, 8.891], [-2.703, 2.139, 8.891], [-8.167, 11.685, 8.892], [-8.167, 5.321, 8.892], [0.527, 5.321, 8.892], [-3.82, 5.321, 8.892], [-8.412, 7.196, 10.19], [-4.065, 7.196, 10.19], [0.281, 0.831, 10.19], [0.281, 7.196, 10.19], [-6.803, 10.378, 10.19], [-6.803, 4.013, 10.19], [1.89, 4.013, 10.19], [-2.456, 4.013, 10.19], [-4.725, 9.407, 10.198], [-4.725, 3.042, 10.198], [-9.072, 9.407, 10.198], [-0.378, 3.042, 10.198], [-10.491, 6.225, 10.198], [-6.144, 6.225, 10.198], [2.55, 6.225, 10.198], [-1.797, 6.225, 10.198], [-8.18, 11.672, 11.468], [-8.18, 5.308, 11.468], [0.514, 5.308, 11.468], [-3.833, 5.308, 11.468], [-7.034, 8.49, 11.468], [-2.687, 8.49, 11.468], [-11.381, 8.49, 11.468], [-2.687, 2.126, 11.468], [-4.841, 7.422, 12.414], [-0.496, 7.389, 12.378], [-9.185, 7.437, 12.421], [-0.514, 1.02, 12.4], [-6.003, 10.613, 12.388], [-6.004, 4.261, 12.362], [2.651, 4.19, 12.476], [-1.674, 4.2, 12.387], [-8.903, 5.548, 13.599], [-4.593, 5.53, 13.615], [-8.936, 11.828, 13.621], [-0.286, 5.468, 13.618], [-6.243, 8.733, 13.622], [-1.895, 8.695, 13.554], [-10.652, 8.647, 13.689], [-1.959, 2.275, 13.601], [-8.282, 9.671, 13.67], [-3.946, 9.688, 13.614], [0.333, 3.257, 13.733], [-4.011, 3.295, 13.668], [-6.878, 6.521, 13.72], [-2.539, 6.478, 13.691], [-11.207, 6.462, 13.653], [1.778, 6.401, 13.688], [-5.836, 10.634, 14.927], [-6.055, 4.269, 14.869], [2.752, 3.998, 15.163], [-1.781, 4.184, 14.917], [-4.911, 7.447, 15.026], [-0.468, 7.418, 14.907], [-9.168, 7.415, 15.04], [-0.609, 0.951, 14.921], [-7.089, 8.757, 15.902], [-2.676, 8.507, 15.698], [-11.541, 8.294, 15.93], [-2.626, 2.041, 15.862], [-8.031, 11.721, 15.764], [-8.156, 5.346, 16.122], [0.38, 5.188, 15.837], [-3.982, 5.276, 15.879], [-8.249, 7.382, 17.184], [-3.98, 7.228, 17.104], [-0.191, 0.699, 17.1], [0.212, 7.153, 17.016], [-6.444, 10.698, 17.062], [-6.627, 3.961, 16.972], [1.664, 3.74, 17.21], [-2.446, 4.022, 17.06], [-4.537, 9.448, 17.234], [-4.527, 3.065, 17.162], [-9.569, 9.008, 17.989], [-0.473, 3.062, 17.13], [-10.187, 6.386, 17.353], [-6.131, 6.357, 17.307], [2.361, 5.817, 17.075], [-1.875, 6.208, 16.876], [-8.202, 11.554, 18.147], [-7.261, 4.533, 18.985], [0.044, 5.561, 18.466], [-3.669, 5.362, 18.402], [-7.044, 9.041, 18.374], [-2.33, 8.399, 18.126], [-11.939, 8.127, 18.51], [-2.27, 1.507, 18.282], [-1.592, 11.023, 20.647], [-4.247, 10.214, 20.567], [1.104, 11.775, 20.467], [-8.011, 14.314, 20.507], [-6.948, 9.438, 20.423], [-10.756, 13.556, 20.424], [-5.317, 15.13, 20.394], [-13.485, 12.551, 20.485], [-12.757, 15.393, 20.57], [-2.332, 8.152, 20.55], [-9.974, 16.236, 20.581], [-6.084, 12.213, 20.506], [-0.69, 13.838, 20.586], [-8.826, 11.566, 20.43], [-3.484, 13.127, 20.653], [-7.118, 17.083, 20.628], [-13.753, 14.162, 22.864], [0.916, 13.368, 22.865], [-11.028, 14.988, 22.849], [-7.21, 11.033, 22.803], [-1.802, 12.592, 22.865], [-5.557, 16.598, 22.85], [-4.493, 11.769, 22.858], [-8.286, 15.813, 22.852], [0.106, 10.598, 22.839], [-2.62, 9.781, 22.844], [-10.221, 17.772, 22.817], [-6.368, 13.817, 22.779], [-5.341, 9.01, 22.822], [-9.119, 13.02, 22.792], [-3.698, 14.621, 22.819], [-11.822, 12.236, 22.807], [-1.003, 9.415, 25.152], [-3.72, 8.619, 25.152], [-11.327, 16.575, 25.152], [-7.523, 12.597, 25.152], [-2.09, 14.188, 25.152], [-10.24, 11.802, 25.152], [-4.807, 13.393, 25.152], [-8.61, 17.37, 25.152], [-0.188, 12.199, 25.152], [-2.905, 11.404, 25.152], [-10.512, 19.359, 25.152], [-6.708, 15.381, 25.152], [-5.622, 10.608, 25.152], [-9.425, 14.586, 25.152], [-3.992, 16.177, 25.152], [-12.142, 13.79, 25.152], [-1.355, 10.96, 27.46], [-4.072, 10.164, 27.46], [1.362, 11.755, 27.46], [-7.875, 14.142, 27.46], [-6.788, 9.368, 27.46], [-10.592, 13.346, 27.46], [-5.158, 14.937, 27.46], [-13.309, 12.551, 27.46], [-12.494, 15.335, 27.46], [-2.17, 8.175, 27.46], [-9.777, 16.131, 27.46], [-5.973, 12.153, 27.46], [-0.54, 13.744, 27.46], [-8.69, 11.357, 27.46], [-3.256, 12.948, 27.46], [-7.06, 16.926, 27.46]]}, "structure_relaxed_by_DFT": {"cell_angstrom": [[4.347, 6.364, 0.0], [-13.041, 6.364, 0.0], [0.0, 0.0, 32.96]], "elements": ["F", "F", "F", "F", "F", "F", "F", "F", "Y", "Y", "Y", "Y", "Y", "Y", "Y", "Y", "F", "F", "F", "F", "F", "F", "F", "F", "F", "F", "F", "F", "F", "F", "F", "F", "F", "F", "F", "F", "F", "F", "F", "F", "Y", "Y", "Y", "Y", "Y", "Y", "Y", "Y", "F", "F", "F", "F", "F", "F", "F", "F", "F", "F", "F", "F", "F", "F", "F", "F", "F", "F", "F", "F", "F", "F", "F", "F", "Y", "Y", "Y", "Y", "Y", "Y", "Y", "Y", "F", "F", "F", "F", "F", "F", "F", "F", "F", "F", "F", "F", "F", "F", "F", "F", "F", "F", "F", "F", "F", "F", "F", "F", "Y", "Y", "Y", "Y", "Y", "Y", "Y", "Y", "F", "F", "F", "F", "F", "F", "F", "F", "F", "F", "F", "F", "F", "F", "F", "F", "Ti", "Ti", "Ti", "Ti", "Ti", "Ti", "Ti", "Ti", "Al", "Al", "Al", "Al", "Al", "Al", "Al", "Al", "Ti", "Ti", "Ti", "Ti", "Ti", "Ti", "Ti", "Ti", "Al", "Al", "Al", "Al", "Al", "Al", "Al", "Al", "Ti", "Ti", "Ti", "Ti", "Ti", "Ti", "Ti", "Ti", "Al", "Al", "Al", "Al", "Al", "Al", "Al", "Al", "Ti", "Ti", "Ti", "Ti", "Ti", "Ti", "Ti", "Ti", "Al", "Al", "Al", "Al", "Al", "Al", "Al", "Al"], "positions_angstrom": [[-4.954, 7.376, 5.5], [-0.607, 7.376, 5.5], [-9.301, 7.376, 5.5], [-0.607, 1.011, 5.5], [-5.917, 10.558, 5.5], [-5.917, 4.194, 5.5], [2.777, 4.194, 5.5], [-1.57, 4.194, 5.5], [-9.043, 5.563, 6.757], [-4.697, 5.563, 6.757], [-9.043, 11.927, 6.757], [-0.35, 5.563, 6.757], [-6.174, 8.745, 6.757], [-1.827, 8.745, 6.757], [-10.521, 8.745, 6.757], [-1.827, 2.38, 6.757], [-8.242, 9.683, 6.714], [-3.895, 9.683, 6.714], [0.452, 3.318, 6.714], [-3.895, 3.318, 6.714], [-6.976, 6.5, 6.714], [-2.629, 6.5, 6.714], [-11.323, 6.5, 6.714], [1.718, 6.5, 6.714], [-5.964, 10.6, 8.074], [-5.964, 4.236, 8.074], [2.73, 4.236, 8.074], [-1.617, 4.236, 8.074], [-4.906, 7.418, 8.074], [-0.559, 7.418, 8.074], [-9.253, 7.418, 8.074], [-0.559, 1.054, 8.074], [-7.05, 8.503, 8.891], [-2.703, 8.503, 8.891], [-11.397, 8.503, 8.891], [-2.703, 2.139, 8.891], [-8.167, 11.685, 8.892], [-8.167, 5.321, 8.892], [0.527, 5.321, 8.892], [-3.82, 5.321, 8.892], [-8.412, 7.196, 10.19], [-4.065, 7.196, 10.19], [0.281, 0.831, 10.19], [0.281, 7.196, 10.19], [-6.803, 10.378, 10.19], [-6.803, 4.013, 10.19], [1.89, 4.013, 10.19], [-2.456, 4.013, 10.19], [-4.725, 9.407, 10.198], [-4.725, 3.042, 10.198], [-9.072, 9.407, 10.198], [-0.378, 3.042, 10.198], [-10.491, 6.225, 10.198], [-6.144, 6.225, 10.198], [2.55, 6.225, 10.198], [-1.797, 6.225, 10.198], [-8.18, 11.672, 11.468], [-8.18, 5.308, 11.468], [0.514, 5.308, 11.468], [-3.833, 5.308, 11.468], [-7.034, 8.49, 11.468], [-2.687, 8.49, 11.468], [-11.381, 8.49, 11.468], [-2.687, 2.126, 11.468], [-4.85, 7.44, 12.351], [-0.505, 7.412, 12.316], [-9.198, 7.436, 12.348], [-0.526, 1.04, 12.331], [-5.99, 10.619, 12.331], [-5.992, 4.278, 12.302], [2.659, 4.201, 12.378], [-1.673, 4.23, 12.324], [-8.923, 5.58, 13.608], [-4.595, 5.571, 13.608], [-8.983, 11.847, 13.603], [-0.304, 5.514, 13.611], [-6.238, 8.762, 13.618], [-1.865, 8.737, 13.54], [-10.647, 8.67, 13.67], [-1.93, 2.328, 13.598], [-8.273, 9.696, 13.585], [-3.933, 9.727, 13.565], [0.326, 3.293, 13.64], [-3.995, 3.33, 13.599], [-6.882, 6.541, 13.643], [-2.541, 6.521, 13.613], [-11.224, 6.485, 13.577], [1.772, 6.456, 13.609], [-5.858, 10.647, 14.874], [-6.026, 4.296, 14.807], [2.742, 4.076, 14.999], [-1.772, 4.231, 14.856], [-4.909, 7.463, 14.949], [-0.468, 7.463, 14.857], [-9.172, 7.451, 14.935], [-0.592, 0.997, 14.838], [-7.081, 8.723, 15.828], [-2.69, 8.533, 15.599], [-11.534, 8.359, 15.816], [-2.623, 2.079, 15.805], [-8.033, 11.735, 15.649], [-8.135, 5.37, 15.98], [0.403, 5.237, 15.716], [-3.939, 5.315, 15.798], [-8.272, 7.374, 17.157], [-3.987, 7.254, 17.057], [-0.122, 0.72, 17.004], [0.259, 7.171, 16.998], [-6.48, 10.679, 17.027], [-6.629, 3.976, 16.908], [1.648, 3.822, 17.159], [-2.419, 4.06, 17.068], [-4.546, 9.482, 17.095], [-4.518, 3.091, 17.048], [-9.558, 9.081, 17.628], [-0.471, 3.064, 16.964], [-10.232, 6.385, 17.165], [-6.132, 6.34, 17.197], [2.417, 5.857, 16.869], [-1.845, 6.232, 16.818], [-8.222, 11.569, 18.02], [-7.297, 4.582, 18.905], [0.143, 5.416, 18.244], [-3.711, 5.403, 18.317], [-7.09, 9.03, 18.3], [-2.349, 8.436, 17.991], [-11.937, 8.192, 18.427], [-2.141, 1.449, 18.2], [-1.616, 10.995, 20.558], [-4.262, 10.179, 20.493], [1.089, 11.724, 20.416], [-7.997, 14.307, 20.428], [-6.942, 9.404, 20.361], [-10.772, 13.545, 20.279], [-5.321, 15.079, 20.45], [-13.471, 12.537, 20.446], [-12.796, 15.352, 20.458], [-2.342, 8.131, 20.534], [-9.981, 16.243, 20.498], [-6.083, 12.196, 20.421], [-0.681, 13.818, 20.512], [-8.821, 11.563, 20.458], [-3.485, 13.12, 20.586], [-7.078, 17.084, 20.552], [-13.754, 14.136, 22.805], [0.898, 13.334, 22.814], [-11.04, 14.982, 22.739], [-7.211, 11.008, 22.753], [-1.816, 12.573, 22.792], [-5.558, 16.568, 22.81], [-4.503, 11.757, 22.771], [-8.296, 15.823, 22.755], [0.081, 10.566, 22.75], [-2.635, 9.752, 22.762], [-10.24, 17.749, 22.734], [-6.394, 13.786, 22.713], [-5.338, 8.984, 22.745], [-9.124, 13.015, 22.725], [-3.696, 14.598, 22.754], [-11.807, 12.218, 22.713], [-1.003, 9.385, 25.061], [-3.72, 8.589, 25.061], [-11.327, 16.545, 25.061], [-7.523, 12.567, 25.061], [-2.09, 14.158, 25.061], [-10.24, 11.772, 25.061], [-4.806, 13.363, 25.061], [-8.61, 17.34, 25.061], [-0.188, 12.169, 25.061], [-2.905, 11.374, 25.061], [-10.512, 19.329, 25.061], [-6.708, 15.352, 25.061], [-5.621, 10.578, 25.061], [-9.425, 14.556, 25.061], [-3.991, 16.147, 25.061], [-12.142, 13.76, 25.061], [-1.355, 10.93, 27.369], [-4.071, 10.134, 27.369], [1.362, 11.725, 27.369], [-7.875, 14.112, 27.369], [-6.788, 9.339, 27.369], [-10.592, 13.316, 27.369], [-5.158, 14.907, 27.369], [-13.308, 12.521, 27.369], [-12.493, 15.305, 27.369], [-2.17, 8.145, 27.369], [-9.776, 16.101, 27.369], [-5.973, 12.123, 27.369], [-0.54, 13.714, 27.369], [-8.69, 11.327, 27.369], [-3.256, 12.918, 27.369], [-7.06, 16.896, 27.369]]}, "notes_on_the_results": {"warnings": ["The ceramic's highest atom, from which the height is taken, is one F that stands 0.61 Å higher than the top of the bare face. It needn't have risen alone."]}, "run_times": ["search of a film's placings with PET-MAD (192 atoms): 173 s on 16 vCPUs (AMD EPYC).", "r²SCAN+rVV10 relaxation of a slab, 5 runs (64 to 192 atoms): 55 to 1,139 s each on 16 vCPUs (AMD EPYC, Intel Xeon).", "r²SCAN+rVV10 levels of a slab (192 atoms): 94 s on 16 vCPUs (Intel Xeon)."]}